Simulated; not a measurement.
{"fragment": "Co(CH3C(O)CHC(CH2)O)(acac)", "formula": "CoC10H13O4", "abbreviations": {"acac": "acetylacetonate, C5H7O2"}, "face": "CoSi(100)", "about": "Part of a network of reactions for the thermal atomic layer deposition of CoSi on itself. The slab was cut from the crystal at rev-vdW-DF2's lattice (a = 4.419 Å), and is 7.5 Å thick, with its lowest 50% of atoms held and Co and Si outermost. In rev-vdW-DF2 it had the lowest surface energy, by only 1 to 3%, of 29 endings of 6 low-index faces that aren't polar, each in its smallest cell, at chemical potentials midway between those of the film's equilibria with its two neighbouring solids. In rev-vdW-DF2's tests of this slab with Cl, CO and an adatom, a finer k-mesh than the energies' moved an energy of adsorption by up to 0.008 eV (0.5%), a wider cell (where the site was the same) by 0.005 eV (0.3%), and more held layers by 0.01 eV (0.7%), where the percentages are of those energies' mean size. The clean slab has no moment in rev-vdW-DF2, but r²SCAN+rVV10 has a magnetic state that is 20 meV an atom lower, which isn't used.", "method": "Plane-wave PAW DFT. rev-vdW-DF2 made the structures and vibrations, from starts that learned potentials proposed, and r²SCAN+rVV10, optB88-vdW and RPBE are single points on those structures. optB88-vdW is close kin to rev-vdW-DF2, so their agreement shows little, and RPBE has no dispersion, so it binds large fragments too weakly. A star marks what is adsorbed. Each fragment is alone in its cell on a clean face, where a film that grows is crowded and rough. Energies are electronic, with no zero-point energy unless they say so. The slab is Co64Si64, with its lowest 64 atoms held, in a cell of 1.56 nm² by 25 Å, with a dipole correction. Its k-mesh is 2×2 shifted for structures and 2×2 shifted for energies, which are extrapolated from a Gaussian smearing of 0.2 eV. Each energy had a search for lower electronic states. rev-vdW-DF2's also tested for a magnet, and the other methods have spin only where it found one. Free molecules and solids were relaxed in rev-vdW-DF2 too, in cells and meshes of their own, and each method has one cutoff for them and the slab. Atoms count as bonded within 1.22 times the sum of their covalent radii plus 0.1 Å, and hollows of different stacking aren't told apart. Wavenumbers are with the slab held still, so by the reduced mass the stretch of a bond to one of its atoms is too low, by up to about half where that atom is much the lighter.", "search": "The learned potential PET-MAD relaxed 112 starts, which were made by docking it at random sites. It then tried 96 changes to the lowest. Another learned potential relaxed 144 more starts. DFT relaxed 5 of the proposed structures. Its state came from none of those searches' starts, but from a second search or a saddle's descent.", "known_errors": ["Against 9 binding energies of H, O and small molecules on Ru, Rh and Ir, derived from measurements, the mean absolute error was 0.33 eV (29% of the mean size) in rev-vdW-DF2, 0.49 (43%) in r²SCAN+rVV10, 0.33 (29%) in optB88-vdW and 0.29 (25%) in RPBE. In rev-vdW-DF2, all of them were too strong. RPBE's error is mostly that of NH₃ and two alkanes, which it binds too weakly or not at all. In rev-vdW-DF2, 7 differences between them of over 0.2 eV (0.61 on average) were 25% off, and 100% had the right sign. So rev-vdW-DF2 missed our pass mark (0.2 eV and 25%, with differences under 50% off and 85% right in sign). Trends between faces are barely tested. No measured case had a halogen, a precursor or a large ligand, or was on Mo or a compound.", "In all 26 whole reactions that were checked against tabulated enthalpies (of metal halides, carbonyls and RuO₄), all four methods put the way from the gaseous precursor to the film too far uphill, by a mean 1.6 to 1.9 eV a molecule (47% to 57% of the mean size). Their spread doesn't show this error, and how it's shared among the steps is unknown.", "A random 75 early fragments were searched again, about three times as hard and from another seed. In rev-vdW-DF2 that found a state over 0.1 eV lower (3% of a mean formation energy) in 6 of them, by at most 0.8 eV. The larger ones among them had had about 50 to 65 starts on PET-MAD, where later ones have 112."], "first_starts_that_became_something_else_on_PET-MAD": {"Co(acac)* + CH3C(O)CHC(CH2)O*": 1}, "formation_energy_eV": {"reaction": "Co(solid) + 10 CH4(g) + 4 H2O(g) → Co(CH3C(O)CHC(CH2)O)(acac)* + 17.5 H2(g)", "rev-vdW-DF2": 8.85, "r²SCAN+rVV10": 9.92, "optB88-vdW": 8.34, "RPBE": 13.32, "range": "4.98 eV, 49% of their mean size (1.58 eV without RPBE)", "signs": "agree"}, "in_rev-vdW-DF2": {"bonded": "Co to 1 Si; C to 1 Si; C to 1 Co (×2)", "bonds_to_the_slab_Å": {"Co1–Si(s)": [2.33], "C2–Si(s)": [2.0], "C7–Co(s)": [2.36], "C21–Co(s)": [2.16]}, "own_bonds_Å": {"C2–C5": 1.47, "Co1–O6": 1.87, "C5–O6": 1.3, "C5–C7": 1.44, "C7–C9": 1.43, "C9–C10": 1.51, "Co1–O14": 1.85, "C9–O14": 1.28, "C15–C19": 1.5, "Co1–O20": 1.87, "C19–O20": 1.27, "C19–C21": 1.44, "C21–C23": 1.44, "C23–C24": 1.5, "Co1–O28": 1.87, "C23–O28": 1.27}, "bader_charge_e": -0.87, "bader_charges_e": {"Co1": 0.91, "C2": -0.51, "C5": 0.7, "O6": -1.09, "C7": -0.12, "C9": 0.72, "C10": 0.02, "O14": -1.09, "C15": 0.0, "C19": 0.78, "O20": -1.08, "C21": -0.15, "C23": 0.77, "C24": 0.01, "O28": -1.09}, "work_function_eV": {"clean": 4.79, "with_it": 4.07}, "d_band_centre_of_the_bonded_atoms_when_clean_eV": -1.05, "largest_move_of_a_slab_atom_Å": 0.17, "poses_and_their_eV_above_it_on_the_structures_mesh": [["Co to 1 Si; C to 1 Si; C to 1 Co (×2)", 0.0], ["Co to 1 Co and 1 Si; C to 1 Si; O to 1 Co; C to 1 Co (×2); O to 1 Si", 0.12], ["Co to 1 Si; C to 1 Co (×2); O to 1 Co", 0.12], ["Co to 2 Co and 1 Si; C to 1 Co (×4); O to 1 Si (×2); O to 1 Co", 0.15], ["Co to 2 Co and 1 Si; C to 1 Co (×3); O to 1 Si; O to 1 Co", 0.23]], "structure_Å": "Co1 0.00 0.00 2.33; C2 -2.94 2.91 2.03; H3 -2.40 3.65 2.64; H4 -4.02 2.95 2.20; C5 -2.36 1.57 2.20; O6 -1.06 1.54 2.22; C7 -3.18 0.39 2.21; H8 -4.24 0.57 2.41; C9 -2.67 -0.89 2.58; C10 -3.59 -1.92 3.19; H11 -3.25 -2.93 2.95; H12 -4.63 -1.79 2.86; H13 -3.55 -1.80 4.29; O14 -1.42 -1.16 2.62; C15 3.69 1.78 3.04; H16 3.98 1.56 4.08; H17 4.60 1.71 2.42; H18 3.28 2.80 2.99; C19 2.66 0.79 2.59; O20 1.44 1.14 2.68; C21 3.09 -0.53 2.20; H22 4.16 -0.71 2.31; C23 2.25 -1.64 2.57; C24 2.84 -2.95 3.02; H25 2.73 -3.02 4.11; H26 3.91 -3.03 2.77; H27 2.29 -3.79 2.57; O28 0.99 -1.54 2.69; Si(s) 0.65 0.22 0.10; Si(s) -2.53 3.41 0.13; Co(s) -3.46 -0.62 0.09; Co(s) 2.84 -0.76 0.07"}, "run_times": ["a search for a fragment's poses with the learned potential PET-MAD (156 atoms): 1,675 s on 16 vCPUs (AMD EPYC).", "relaxations with a learned potential, and not DFT (156 atoms): 20 s on one shared H100.", "rev-vdW-DF2 relaxation of a slab, 6 runs (128 to 156 atoms): 64 to 2,021 s each on 16 vCPUs (AMD EPYC, AMD EPYC 9755).", "rev-vdW-DF2 single point on a slab, with a search for lower electronic states, 3 runs (128 to 156 atoms): 55 to 5,156 s each on 16 vCPUs (AMD EPYC, AMD EPYC 9755).", "r²SCAN+rVV10 single point on a slab, with a search for lower electronic states, 2 runs (128 to 156 atoms): 196 to 499 s each on 16 vCPUs (AMD EPYC, AMD EPYC 9755).", "optB88-vdW single point on a slab, with a search for lower electronic states, 2 runs (128 to 156 atoms): 63 to 166 s each on 16 vCPUs (AMD EPYC, AMD EPYC 9755).", "RPBE single point on a slab, with a search for lower electronic states, 2 runs (128 to 156 atoms): 44 to 83 s each on 16 vCPUs (AMD EPYC, AMD EPYC 9755).", "rev-vdW-DF2 force constants of an adsorbate by finite differences in the DFT code, 5 runs (156 atoms): 1,232 to 3,196 s each on 16 vCPUs (AMD EPYC 9755, Intel Xeon 6975P-C)."]}